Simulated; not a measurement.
{"formula": "C13H9ClF5N", "space_group": "Pc", "property": "band gap", "method": {"name": "HSE06, without phonons or spin–orbit coupling, but for the values that name the coupling", "program": "dft", "known_error": "In our tests on crystals of molecules or rare-gas atoms, HSE06's gap was 2 to 4.6 eV narrower than our G₀W₀'s and 3.8 narrower than one measured band gap, though 0.3 above one edge of absorption."}, "notes": ["Coordinates of k are in the reciprocal axes of the conventional cell."], "values": {"band_gap_eV": 5.3, "gap_type": "indirect, but nearly direct", "valence_top_at": "zone-boundary point k = (0.5, 0.5, 0)", "conduction_bottom_at": "Γ", "least_direct_gap_eV": 5.33, "least_direct_gap_at": "Γ", "band_gap_with_spin_orbit_eV": 5.28}, "structure": {"cell": {"a": 11.468, "b": 7.446, "c": 7.578, "beta": 101.92}, "sites": [["C", "2a", 0, 0.1225, 0], ["C", "2a", -0.0108, 0.3296, 0.2411], ["C", "2a", 0.0535, 0.2078, 0.1596], ["C", "2a", 0.2415, 0.2666, 0.7667], ["C", "2a", 0.2904, 0.3682, 0.917], ["C", "2a", 0.3139, 0.151, 0.6944], ["C", "2a", 0.4105, 0.3525, 0.9946], ["C", "2a", 0.4332, 0.1368, 0.775], ["C", "2a", 0.485, 0.2368, 0.9255], ["C", "2a", 0.613, 0.2092, 0.0128], ["C", "2a", 0.8198, 0.2821, 1.0023], ["C", "2a", 0.882, 0.1591, 0.9196], ["C", "2a", 0.8715, 0.367, 0.1622], ["H", "2a", 0.0495, 0.0267, 0.9371], ["H", "2a", 0.0298, 0.3957, 0.3658], ["H", "2a", 0.1458, 0.1792, 0.2209], ["H", "2a", 0.6298, 0.2474, 0.1548], ["H", "2a", 0.6379, 0.0688, 1.0019], ["H", "2a", 0.6773, 0.2975, 0.784], ["H", "2a", 0.6778, 0.4575, 0.9443], ["H", "2a", 0.8396, 0.0945, 0.7944], ["H", "2a", 0.8204, 0.4621, 0.2231], ["N", "2a", 0.6949, 0.32, 0.9243], ["Cl", "2a", 0.657, 0.2846, 0.5079], ["F", "2a", 0.1267, 0.2811, 0.6913], ["F", "2a", 0.2214, 0.4814, 0.986], ["F", "2a", 0.268, 0.0537, 0.5483], ["F", "2a", 0.4527, 0.4494, 0.1416], ["F", "2a", 0.4995, 0.0196, 0.7069]], "relaxed_in": "r²SCAN+rVV10", "starting_structure": "a measured one from the Crystallography Open Database"}, "ground_state": {"method": "r²SCAN+rVV10", "program": "dft", "energy_above_hull_meV_per_atom": 315, "band_gap_eV": 4.33, "magnetic_order": "none"}, "notes_on_the_results": {"notes": ["The gap with spin–orbit coupling is HSE06's, less the 0.02 eV that the coupling takes from the gap in r²SCAN on this structure."]}, "run_times": {"this_property": ["HSE06 single point with band energies (58 atoms, 12 k-points, bands at 8 k-points): 59 s on 16 vCPUs (Intel Xeon).", "r²SCAN single point, 2 runs (58 atoms): 26 s (18 k-points) and 37 s (60 k-points) on 16 vCPUs (Intel Xeon).", "r²SCAN single point with band energies, 2 runs (58 atoms, 18 k-points): 24 s (bands at 68 k-points) and 43 s (bands at 37 k-points) on 16 vCPUs (AMD EPYC).", "r²SCAN+SOC single point with band energies (58 atoms, 18 k-points, with a search for the band edges over many further k-points): 2.5 min on 16 vCPUs (AMD EPYC).", "Together these used 90 vCPU-minutes.", "Of these, the runs added for a study of the band edges with spin–orbit coupling (methods run: r²SCAN, r²SCAN+SOC) used 74 vCPU-minutes.", "A calculation may also rest on runs that weren't added for it."]}}